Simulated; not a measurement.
{"formula": "Na3Si17", "space_group": "Fd-3m", "property": "the elastic constants, and the bulk, shear and Young's moduli, in HSE06+D3", "method": {"name": "small strains in HSE06, starting from the crystal as relaxed in HSE06+D3", "program": "dft", "run_in": "HSE06+D3", "in_general": "The crystal is relaxed in HSE06, with D3 dispersion if its ground state is in HSE06+D3 or has layers, chains or molecules, and strained slightly along each independent direction, in its magnetic order. Each cell's atoms are relaxed on a coarse k-mesh, and r²SCAN's change of stress on a fine one corrects for that, except in magnetic, correlated or nearly gapless insulators. The moduli are Hill's means at 0 K. The DFT code relaxes the crystal and each strained cell's atoms, and gives the stresses. Our own scripts combine them and fit the constants."}, "values": {"bulk_modulus_in_HSE06+D3_in_GPa": null, "shear_modulus_in_HSE06+D3_in_GPa": null, "Young's_modulus_in_HSE06+D3_in_GPa": null}, "structure": {"origin_choice": 2, "cell": {"a": 14.526}, "sites": [["Na", "8a", 0.125, 0.125, 0.125], ["Na", "16d", 0.5, 0.5, 0.5], ["Si", "8b", 0.375, 0.375, 0.375], ["Si", "32e", 0.2819, 0.2819, 0.2819], ["Si", "96g", 0.0673, 0.0673, 0.8715]], "relaxed_in": "HSE06+D3", "starting_structure": "a measured one from the Crystallography Open Database"}, "notes_on_the_results": {"notes": ["There are no elastic constants in HSE06+D3. The strained cells are first relaxed in r²SCAN+rVV10, from the hybrid's structure. There a strain of about 2% moves atoms by up to 0.34 Å, too far for the stresses to be taken as linear in it. So in that functional, and at that lattice, the crystal is very soft along that motion, or unstable."]}, "run_times": {"this_calculation": ["r²SCAN+rVV10 relaxation in a fixed cell for the elastic constants, 3 runs (40 atoms, 6×6×6 k-mesh): from 26 s (3 steps) to 5.4 min (12 steps) on 16 vCPUs, summing to 8.0 min."]}}